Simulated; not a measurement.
{"formula": "YZnInTe3", "space_group": "Cmcm", "property": "effective masses", "method": {"name": "r²SCAN+rVV10 without spin–orbit coupling or phonons, as the bare bands' conductivity masses, averaged over each edge's carriers at 300 K", "program": "The DFT code and BoltzTraP2 26.3.1", "known_error": "In our tests against HSE06 with spin–orbit coupling, r²SCAN's mean masses were 8% off for the electrons of 12 semiconductors and 13% off for the holes of nine, which were mostly too light."}, "notes": ["A carrier's mass is the harmonic mean over directions.", "The distance to the next band is the least at one k-point, among the states within 0.1 eV of the edge.", "Spin–orbit coupling on its heavy atoms can change the masses markedly.", "Coordinates of k are in the reciprocal axes of the conventional cell.", "The remaining notes are on the crystal's structure and ground state.", "Without spin–orbit coupling, a narrow gap in r²SCAN+rVV10 of a compound of Sb, Te, Hg or Tl can be too wide as well as too narrow."], "values": {"electron_mass_mₑ": 0.48, "electron_masses_by_direction_mₑ": {"along a": 0.4, "along b": 0.41, "along c": 0.78}, "electron_density_of_states_mass_mₑ": 1.2, "effective_density_of_conduction_states_at_300_K_per_cm3": 3.5e+19, "conduction_bottom_at": "zone-boundary point k = (0.5, 0.5, 0)", "distance_to_the_next_conduction_band_eV": 0.2, "hole_mass_mₑ": 0.45, "hole_masses_by_direction_mₑ": {"along b": 0.34, "along a": 0.4, "along c": 0.87}, "hole_density_of_states_mass_mₑ": 0.77, "effective_density_of_valence_states_at_300_K_per_cm3": 1.7e+19, "valence_top_at": "near k = (0, 0.58, 0)", "distance_to_the_next_valence_band_eV": 0.46}, "structure": {"cell": {"a": 4.311, "b": 14.998, "c": 11.442}, "sites": [["Y", "4a", 0, 0, 0], ["Zn", "4c", 0, 0.4653, 0.25], ["In", "4c", 0, 0.7565, 0.25], ["Te", "4c", 0, 0.0761, 0.25], ["Te", "8f", 0, 0.3619, 0.0628]], "relaxed_in": "r²SCAN+rVV10", "starting_structure": "a calculated one from the Open Quantum Materials Database"}, "ground_state": {"method": "r²SCAN+rVV10", "program": "dft", "energy_above_hull_meV_per_atom": 37, "magnetic_order": "none"}, "run_times": {"this_property": ["r²SCAN+rVV10 single point with band energies, 5 runs (12 atoms, 24 k-points): from 9 s (bands at 40 k-points) to 38 s (bands at 320 k-points) on 16 vCPUs (AMD EPYC), summing to 1.8 min.", "r²SCAN+rVV10 single point with band energies (12 atoms, 24 k-points, bands at 28 k-points): 17 s on 4 vCPUs (AMD EPYC).", "BoltzTraP2, band interpolation and Boltzmann transport (12 atoms, 4 bands, 468 irreducible k-points): 20 s on 4 vCPUs (AMD EPYC).", "Together these used 32 vCPU-minutes."]}}